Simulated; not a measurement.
{"formula": "Sr2Pt8P", "space_group": "Amm2", "property": "plasma frequency and Fermi velocity", "method": {"name": "r²SCAN", "program": "The DFT code and BoltzTraP2 26.3.1", "known_error": "In our tests on 28 metals, its plasma frequencies missed the measured ones by 13% in the median and were mostly too high, most of all in the magnets Fe and FeSn, at 1.7 and 2.6 times the measured."}, "notes": ["BoltzTraP2 interpolated the bands from 1187 irreducible k-points. The sums over the Fermi surface are at 300 K, without spin–orbit coupling. The plasma frequency is Drude's, unscreened. All electrons are taken to have one mean free path λ, which isn't calculated. Correlations that make electrons heavier are left out."], "values": {"plasma_frequency_eV": 3.55, "rms_fermi_velocity_1e5_m_per_s": 4.79, "resistivity_times_mean_free_path_1e-16_ohm_m2": 19.7, "lowest_plasma_frequency_eV": 2.63, "highest_plasma_frequency_eV": 4.59, "resistivity_times_mean_free_path_along_best_axis_1e-16_ohm_m2": 12.1, "resistivity_times_mean_free_path_along_worst_axis_1e-16_ohm_m2": 36.6}, "structure": {"cell": {"a": 4.245, "b": 17.716, "c": 5.446}, "sites": [["Sr", "4d", 0, 0.1213, 0], ["Pt", "2a", 0, 0, 0.488], ["Pt", "2b", 0.5, 0, 0.868], ["Pt", "4d", 0, 0.2007, 0.4999], ["Pt", "4e", 0.5, 0.1094, 0.4955], ["Pt", "4e", 0.5, 0.2487, 0.7529], ["P", "2b", 0.5, 0, 0.2755]], "relaxed_in": "r²SCAN", "starting_structure": "a calculated one, made by putting other elements into a structure from the Materials Project or the Crystallography Open Database and relaxing it with the learned potential PET-OMat"}, "ground_state": {"method": "r²SCAN", "program": "dft", "energy_above_hull_meV_per_atom": 0, "magnetic_order": "none"}, "notes_on_the_results": {"notes": ["The plasma frequency is 4.59 eV along a, 3.13 along c and 2.63 along b, with a root mean square of 3.55. On their own k-mesh, these sums have 0.39 states per eV and atom at the Fermi level.", "The resistivity times λ is 12.1 × 10⁻¹⁶ Ω m² along a, 23.8 along c and 36.6 along b, with a harmonic mean of 19.7."]}, "run_times": {"this_property": ["r²SCAN single point with band energies, 8 runs (11 atoms, 240 k-points): from 14 s (bands at 79 k-points) to 38 s (bands at 320 k-points) on 16 vCPUs (AMD EPYC), summing to 3.8 min.", "BoltzTraP2, band interpolation and Boltzmann transport, 4 runs (11 atoms, 5 bands): from 4 s (79 irreducible k-points) to 13 s (1,187 irreducible k-points) on 4 vCPUs (AMD EPYC), summing to 27 s.", "Together these used 62 vCPU-minutes."]}}